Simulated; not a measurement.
{"formula": "Al4SnS7", "space_group": "Pc", "property": "refractive index and optical absorption", "method": {"name": "r²SCAN by independent particles, moved to HSE06's gap, without excitons, local fields, phonons or spin–orbit coupling", "program": "dft", "known_error": "In our tests on 54 crystals with direct gaps over 1.2 eV, it missed the refractive index measured below the gap by 3% on average, while Abbe numbers were about a quarter too high, and absorption near the edge was often only half the measured."}, "notes": ["The onsets share the error of HSE06's gap. In our tests on 150 semiconductors to which it gave 1 to 4 eV, HSE06 missed the measured gap by 0.3 eV on average, and was up to about 1 eV too narrow in ionic ones.", "The remaining notes are on the crystal's structure and ground state.", "The gap in r²SCAN is typically 20 to 30% too narrow, by our tests."], "structure": {"cell": {"a": 7.304, "b": 6.405, "c": 12.457, "beta": 106.12}, "sites": [["Al", "2a", 0, 0.0602, 0], ["Al", "2a", 0.249, 0.424, 0.5068], ["Al", "2a", 0.3688, 0.2471, 0.2401], ["Al", "2a", 0.5043, 0.0725, 0.0016], ["Sn", "2a", 0.8462, 0.3676, 0.1958], ["S", "2a", 0.0922, 0.0666, 0.1895], ["S", "2a", 0.2184, 0.2433, 0.9328], ["S", "2a", 0.3605, 0.423, 0.6901], ["S", "2a", 0.47, 0.2592, 0.4339], ["S", "2a", 0.5983, 0.0612, 0.1912], ["S", "2a", 0.7328, 0.2526, 0.9565], ["S", "2a", 0.9667, 0.2685, 0.4374]], "relaxed_in": "r²SCAN", "starting_structure": "a guess, made by putting other elements into another crystal's structure, and relaxing or resizing it with learned potentials"}, "values": {"refractive_index_at_long_wavelengths": 2.25, "electronic_permittivity": 5.06, "refractive_index_at_589_nm": 2.35, "refractive_index_at_589_nm_by_polarisation": {"along b": 2.31, "at 6° from a": 2.34, "nearly perpendicular to the ab plane": 2.4}, "birefringence_at_long_wavelengths": 0.064, "birefringence_at_589_nm": 0.087, "abbe_number": 17, "onset_of_direct_absorption_at_1_per_μm_eV": 3.95, "onset_above_band_gap_eV": 0.27, "onset_of_direct_absorption_at_10_per_μm_eV": 4.03, "direct_absorption_at_589_nm_per_μm": 0, "efficiency_of_an_ideal_solar_cell_0.5_μm_thick_by_direct_absorption_percent": 0.1}, "ground_state": {"method": "r²SCAN", "program": "dft", "energy_above_hull_meV_per_atom": 0, "magnetic_order": "none"}, "notes_on_the_results": {"notes": ["Every transition is moved up by 0.45 eV, which makes the least direct gap 3.88 eV, as in HSE06. The band gap in HSE06 is 3.68 eV, and without phonons nothing is absorbed between the two.", "The transition across r²SCAN's least direct gap, at Γ, is weak: its Kane energy 2|p|²/m is 0.02 eV, as a mean over polarisations. The first transition at that point whose mean Kane energy is 1 eV or more lies 0.93 eV higher.", "The polarisations' onsets lie close together: their spread, from where one reaches 1 per μm to where all do, is 0.06 eV.", "Up to 11 eV, the mean ε₂, smoothed, has a peak of 8.8 at 7.5 eV."]}, "run_times": {"this_property": ["HSE06 single point with band energies (24 atoms, 12 k-points, bands at 8 k-points): 65 s on 16 vCPUs (AMD EPYC).", "r²SCAN single point with independent-particle optics (24 atoms, 36 k-points, 104 empty bands): 11 min on 4 vCPUs (AMD EPYC).", "r²SCAN single point with independent-particle optics (24 atoms, 36 k-points, 1 k-point for the optics, 47 empty bands): 19 s on 16 vCPUs (AMD EPYC).", "Together these used 68 vCPU-minutes."]}}